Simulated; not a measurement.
{"formula": "V2CuSn", "space_group": "P4/mmm", "property": "orbital make-up of the electronic states", "method": {"name": "r²SCAN, with Löwdin's projections of the states", "program": "our DFT code", "known_error": "In our tests on 61 crystals, our DFT code and VASP agreed within 0.05 eV on a centre and 1 point on a share nine times in ten, but another choice of orbitals often changes a share by 10 to 60% of itself, and typically moves a centre by 0.1 eV, or by 0.3 for an early metal's d and 0.7 for a metal's p."}, "notes": ["Our DFT code projects the states on free atoms' orbitals, made orthogonal by Löwdin's method, and our own script averages over energy, so counts and shares are approximate.", "A shell's centre is the mean energy of the middle 80% of its filled states, over all its element's atoms, and its marks are the means around their 10% and 90% points. Its count includes its share of the bonds, so a formally empty shell has one too.", "Energies are from the Fermi level, and states are counted down to −12 eV, or −17 for V 3d, Sn 5s and Sn 5p. A shell may have gaps between its marks, so its centre is a mean and needn't be a level. Weight in a distant band can pull a mark far out, and the centre too.", "Densities of states are of both spins, and are converged to about 5%, except beside narrow peaks and in dips. Those at the Fermi level are averaged over about 0.1 eV, so beside a steep edge they take in its tail.", "The rest of the states lies in shells that aren't named, such as most elements' outer s, or in no orbital, as between the atoms. Most metals' empty p shells aren't projected on, so their neighbours' counts and shares take in part of that weight.", "These states are calculated without spin–orbit coupling, which would split Sn 5p.", "The remaining notes are on the crystal's structure and ground state.", "r²SCAN can give a metal moments that are too large, or that the real one lacks, and can choose the wrong order.", "r²SCAN's large moments on V made several metals' volumes over 5% too large in our tests."], "structure": {"cell": {"a": 3.822, "c": 4.182}, "sites": [["V", "2e", 0, 0.5, 0.5], ["Cu", "1a", 0, 0, 0], ["Sn", "1c", 0.5, 0.5, 0]], "relaxed_in": "r²SCAN", "starting_structure": "a calculated one from the Alexandria database"}, "values": {"filled_shells": {"V 3d": {"electrons_per_atom": 4.0, "centre_eV": -1.78, "lower_mark_eV": -4.0, "upper_mark_eV": -0.6}, "Cu 3d": {"electrons_per_atom": 9.7, "centre_eV": -3.51, "lower_mark_eV": -4.3, "upper_mark_eV": -2.3}, "Sn 5s": {"electrons_per_atom": 1.4, "centre_eV": -8.66, "lower_mark_eV": -10.2, "upper_mark_eV": -4.0}, "Sn 5p": {"electrons_per_atom": 3.2, "centre_eV": -3.88, "lower_mark_eV": -6.3, "upper_mark_eV": -1.4}}, "states_at_the_fermi_level_per_eV_per_atom": 0.39, "mean_states_per_eV_per_atom_in_ranges_from_the_fermi_level": {"−1.5 to 0 eV": 0.82, "−0.3 to 0 eV": 0.38, "0 to 0.3 eV": 0.39, "0 to 1.5 eV": 0.81}, "shares_at_the_fermi_level_percent": {"V 3d": 73, "Sn 5p": 12, "Cu 3d": 6, "Sn 5s": 1, "the rest": 8}, "states_at_the_fermi_level_per_eV_per_atom_of_its_element": {"V 3d": 0.56, "Cu 3d": 0.088, "Sn 5s": 0.023, "Sn 5p": 0.19}}, "ground_state": {"method": "r²SCAN", "program": "our DFT code", "energy_above_hull_meV_per_atom": 30, "magnetic_order": "antiferromagnetic"}, "notes_on_the_results": {"notes": ["Within 1.5 eV of the Fermi level the density of states, per eV and atom and averaged over about 0.1 eV, is highest (1.78) at +1.35 eV. Within 1.5 eV of the Fermi level it is lowest (0.33) at −0.35 eV."]}, "run_times": {"this_property": ["Our DFT code, r²SCAN single point with density of states (8 atoms, 405 k-points, 2,312-point k-mesh for the density of states, spin-polarised): 15 s on 16 vCPUs (AMD EPYC)."]}}